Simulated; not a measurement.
{"series": "Knocking atoms off Si(110), with one H on each top Si atom, then modified (added HF: 3 in the cell, or 2.4 per nm²), along the normal", "what_changes": "the kicked atoms", "about": "These values are gathered from the members' own records, and the series may have further members that aren't given here. A pair of members is compared in the methods that have both. The methods disagree on it if two put it in opposite orders, each by more than any stated margin, and it's otherwise too close to tell if one is within that margin. Signs are counted likewise. A percentage is null where the mean size is within the margin. Agreement between methods doesn't show that they're right.", "quantities": [{"quantity": "the least kick that takes it off, in eV", "methods_and_checks": ["Molecular dynamics in r²SCAN in VASP, on few k-points, with each threshold found to within 3%. Where surfaces are compared, each has one site, chosen for its few bonds to the host, and beside a foreign atom if any is. It needn't be the easiest site. A group's atoms all get the same velocity, and the threshold for a recoil of just one of them could be quite different. A sample was searched again in other functionals. Three thresholds in r²SCAN were checked against electron-beam damage. A threshold's largest part is the energy to free an atom, which was checked by 24 elements' cohesive energies, without zero-point or spin–orbit terms. In r²SCAN those are a mean of 0.36 eV (6%) off, and the differences between elements 0.51 eV (25%), of which 94% have the right sign. The three thresholds meet the marks that were set beforehand, but those differences miss theirs, of 20%, so a comparison between elemental solids is rough."], "members": [{"member": "F from atom 89, with 1 bond to Si", "note": "F₃Si leaves. Its own record lists doubts.", "r²SCAN": 5.49}, {"member": "H from atom 88, with 1 bond to Si", "r²SCAN": 3.79}, {"member": "Si from atom 80, with 4 bonds to F and Si", "note": "SiF₃ leaves. Its own record lists doubts.", "r²SCAN": 6.13}, {"member": "SiF₃ from atom 80, with 1 bond to Si", "r²SCAN": 5.17}]}, {"quantity": "the frozen removal energy, in eV", "methods_and_checks": ["In VASP, on few k-points. The energy to take the kicked atoms far away with every atom frozen, theirs and the slab's, as single points on the r²SCAN structure. The slab and the free atoms are each neutral, and each the lowest that a few starting spins led to. The other methods start from r²SCAN's electronic states, and only rVV10 has long-range dispersion. Nothing relaxes, so it's more than a desorption energy. It can't be measured."], "members": [{"member": "F from atom 89, with 1 bond to Si", "note": "Its own record lists doubts.", "r²SCAN": 6.71, "r²SCAN+rVV10": 6.75, "PBEsol": 7.01, "RPBE": 6.39, "HSE06": 6.58}, {"member": "H from atom 88, with 1 bond to Si", "r²SCAN": 3.64, "r²SCAN+rVV10": 3.65, "PBEsol": 3.65, "RPBE": 3.5, "HSE06": 3.63}, {"member": "Si from atom 80, with 4 bonds to F and Si", "note": "Its own record lists doubts.", "r²SCAN": 17.85, "r²SCAN+rVV10": 17.97, "PBEsol": 17.71, "RPBE": 16.16, "HSE06": 18.0}, {"member": "SiF₃ from atom 80, with 1 bond to Si", "r²SCAN": 3.1, "r²SCAN+rVV10": 3.28, "PBEsol": 3.2, "RPBE": 2.68, "HSE06": 3.08}], "agreement": {"margin": 0.1, "all methods": {"on_each_member's_sign": {"agree": 4, "disagree": 0}, "on_each_pair's_order": {"agree": 6, "disagree": 0}}, "r²SCAN+rVV10 against r²SCAN": {"on_each_member's_sign": {"agree": 4, "disagree": 0}, "on_each_pair's_order": {"agree": 6, "disagree": 0}, "mean_difference": 0.0875, "mean_absolute_difference_as_percent_of_the_mean_size": 1.1, "mean_absolute_difference_in_changes_between_members_as_percent_of_their_mean_size": 1.2}, "PBEsol against r²SCAN": {"on_each_member's_sign": {"agree": 4, "disagree": 0}, "on_each_pair's_order": {"agree": 6, "disagree": 0}, "mean_difference": 0.0675, "mean_absolute_difference_as_percent_of_the_mean_size": 1.8, "mean_absolute_difference_in_changes_between_members_as_percent_of_their_mean_size": 3.0}, "RPBE against r²SCAN": {"on_each_member's_sign": {"agree": 4, "disagree": 0}, "on_each_pair's_order": {"agree": 6, "disagree": 0}, "mean_difference": -0.643, "mean_absolute_difference_as_percent_of_the_mean_size": 8.2, "mean_absolute_difference_in_changes_between_members_as_percent_of_their_mean_size": 10.0}, "HSE06 against r²SCAN": {"on_each_member's_sign": {"agree": 4, "disagree": 0}, "on_each_pair's_order": {"agree": 6, "disagree": 0}, "mean_difference": -0.0025, "mean_absolute_difference_as_percent_of_the_mean_size": 1.0, "mean_absolute_difference_in_changes_between_members_as_percent_of_their_mean_size": 1.8}}}]}